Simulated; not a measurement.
{"formula": "K2AsTe2", "space_group": "Pnma", "property": "orbital make-up of the electronic states", "method": {"name": "r²SCAN+rVV10, with Löwdin's projections of the states", "program": "our DFT code", "known_error": "In our tests on 61 crystals, our DFT code and VASP agreed within 0.05 eV on a centre and 1 point on a share nine times in ten, but another choice of orbitals often changes a share by 10 to 60% of itself, and typically moves a centre by 0.1 eV, or by 0.3 for an early metal's d and 0.7 for a metal's p."}, "notes": ["Our DFT code projects the states on free atoms' orbitals, made orthogonal by Löwdin's method, and our own script averages over energy, so counts and shares are approximate.", "A shell's centre is the mean energy of the middle 80% of its filled states, over all its element's atoms, and its marks are the means around their 10% and 90% points. Its count includes its share of the bonds, so a formally empty shell has one too.", "Energies are from the valence-band top, and states are counted down to −17 eV. A shell may have gaps between its marks, so its centre is a mean and needn't be a level. Weight in a distant band can pull a mark far out, and the centre too.", "The shares of the highest filled and the lowest empty state are means over any states that are degenerate with them. Those within 0.3 eV can differ, since a flatter band nearby can outweigh that state.", "The rest of the states lies in shells that aren't named, such as most elements' outer s, or in no orbital, as between the atoms. Most metals' empty p shells aren't projected on, so their neighbours' counts and shares take in part of that weight.", "These states are calculated without spin–orbit coupling, which would split Te 5p.", "The remaining notes are on the crystal's structure and ground state.", "The gap in r²SCAN+rVV10 is typically 20 to 30% too narrow, by our tests."], "structure": {"cell": {"a": 19.789, "b": 8.268, "c": 9.015}, "sites": [["K", "4c", 0.0431, 0.25, 0.0812], ["K", "4c", 0.1889, 0.25, 0.5008], ["K", "4c", 0.2153, 0.25, 0.8981], ["K", "4c", 0.4426, 0.25, 0.9249], ["As", "4c", 0.3483, 0.25, 0.312], ["As", "4c", 0.387, 0.25, 0.575], ["Te", "8d", 0.0807, 0.0043, 0.7399], ["Te", "8d", 0.1797, 0.5071, 0.1855]], "relaxed_in": "r²SCAN+rVV10", "starting_structure": "a measured one from the Crystallography Open Database"}, "values": {"filled_shells": {"K 3p": {"electrons_per_atom": 6.0, "centre_eV": -13.98, "lower_mark_eV": -14.3, "upper_mark_eV": -13.7}, "As 4s": {"electrons_per_atom": 1.8, "centre_eV": -10.75, "lower_mark_eV": -13.1, "upper_mark_eV": -5.1}, "As 4p": {"electrons_per_atom": 3.2, "centre_eV": -3.44, "lower_mark_eV": -8.5, "upper_mark_eV": -1.0}, "Te 5s": {"electrons_per_atom": 1.8, "centre_eV": -10.06, "lower_mark_eV": -12.0, "upper_mark_eV": -7.6}, "Te 5p": {"electrons_per_atom": 4.8, "centre_eV": -1.48, "lower_mark_eV": -3.8, "upper_mark_eV": -0.4}}, "shares_within_0.3_eV_of_the_valence_band_top_percent": {"Te 5p": 81, "As 4p": 14, "As 4s": 1, "the rest": 4}, "shares_within_0.3_eV_of_the_conduction_band_bottom_percent": {"Te 5p": 36, "As 4p": 36, "As 4s": 7, "Te 5s": 5, "the rest": 16}, "shares_of_the_highest_filled_state_percent": {"Te 5p": 98, "the rest": 1}, "shares_of_the_lowest_empty_state_percent": {"As 4p": 35, "Te 5p": 34, "As 4s": 8, "Te 5s": 5, "the rest": 19}}, "ground_state": {"method": "r²SCAN+rVV10", "program": "our DFT code", "energy_above_hull_meV_per_atom": 0, "magnetic_order": "none"}, "notes_on_the_results": {"notes": ["The highest energy at which K 3p holds most of the states is −13.66 eV, and the next band begins 0.50 eV above that."]}, "run_times": {"this_property": ["Our DFT code, r²SCAN+rVV10 single point with density of states (40 atoms, 3×3×3 k-mesh, 126-point k-mesh for the density of states): 5.9 min on 16 vCPUs (Intel Xeon)."]}}